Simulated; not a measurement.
{"subject": "Segregation of Ni in place of Al to the Σ3 (112)[1-10] symmetric tilt boundary of RuAl (CsCl type)", "series": ["Guests in place of Al at the Σ3 (112)[1-10] symmetric tilt boundary of RuAl (CsCl type), in which the guest changes", "Ni in place of Al at the grain boundaries of RuAl (CsCl type), in which the boundary changes"], "method": "Plane-wave PAW r²SCAN, at a cutoff of 480 eV, with no spin–orbit coupling, zero-point energy or entropy. The periodic cell has 176 sites and one guest for every 0.87 nm² of the boundary, 9.9 Å from its images. Its size is fixed, and its second boundary, whose atoms are held, is 13.5 Å away. The learned potential PET-MAD proposed forms at the boundary from 30 starts. r²SCAN relaxed 4 of those forms, mostly the likeliest to be lowest. The perfect crystal, in a cell of 128 sites, was searched likewise. Throughout, the perfect crystal included, the guest replaces one Al atom. It may prefer another sort of site, which isn't compared here. A guest beside a vacancy wasn't tried, and a large one may lie lower there. Relaxations ran to 0.015 eV/Å, looser than the program's default, on 4 k-points with a Gaussian smearing of 0.25 eV. Each energy is a single point on 24 k-points, at a smearing of 0.15 eV, with a search for lower electronic states, extrapolated to no smearing. In those the program solves a few k-points and interpolates to the rest, which isn't its default, and the search's trials take a coarser mesh. The other cells' meshes are about as dense. The other methods are such single points on r²SCAN's lowest structures, scaled to their own volume of RuAl: PBEsol (360 eV, lengths × 0.9975) and RPBE (360 eV, lengths × 1.0131). Neighbours are an element's atoms up to 1.25 times as far as its nearest. A segregation energy is a form's energy less that of the guest's lowest form in the perfect crystal, so a negative one means that the boundary binds it. Whether the guest would dissolve or precipitate isn't tested.", "known_errors": "In our tests on 6 cases in conducting compounds, twice the area moved the lowest segregation energy by 0.03 eV on average (3% of the mean size, and at most 0.05 eV), and the change in the work of separation by 0.02 eV on average (2% of the mean size, and at most 0.03 eV). Harder searches on other potentials found a form over 0.05 eV lower, in the bulk or at the boundary, in 1 of 20 random cases, and on the faces in 1 of 20. The wider cells were of NiAl, RuAl and TiN, the searches were in those, ZrN and TaN, and neither had a silicide or an antisite.", "lab_check": "Too few measurements could be compared to pass or fail our segregation energies in conducting compounds. Against the only one, a loosely measured free energy in NiAl, r²SCAN bound the guest too strongly, by 438% of the measured size.", "clean_boundary": {"method": "r²SCAN", "crystal": "CsCl type", "sigma": 3, "disorientation_deg": 60.0, "energy_J_m2": 0.633, "excess_volume_A": 0.14, "work_of_separation_J_m2": 4.86, "roomiest_hole_radius_A": 1.87, "roomiest_hole_radius_in_the_bulk_A": 1.67, "repeat_in_coincidence_cells": 1, "found_by": "A search of 1,492 trials on interatomic potentials, ranked by the learned PET-MAD, varied the grains' slide, the boundary's number of atoms and its repeat, at the crystal's composition. r²SCAN relaxed the lowest candidates, and this is the lowest of those that ended soundly, or the simplest that ties with it."}, "doubts": ["Some of these results are doubtful; see the notes after them."], "in_the_perfect_crystal": [{"form": "in place of Al", "r²SCAN": {"site_without_the_guest": {"neighbours": "8 Ru at a mean 2.58 Å and 6 Al at a mean 2.98 Å", "Voronoi_volume_A3": 13.3}, "guest_to_neighbours_A": {"Ru": [2.54, 2.54, 2.54, 2.54, 2.54, 2.54, 2.55, 2.55], "Al": [2.99, 2.99, 2.99, 2.99, 2.99, 2.99]}, "guest_Voronoi_volume_A3": 12.8, "largest_move_of_the_host_A": 0.04, "guest_Bader_charge_e": 0.06}}], "at_the_boundary": [{"form": "in place of Al, on the plane (the roomiest site)", "such_places_per_nm2": 4.59, "note": "The guest has moved to a site of the host's other element, or that element has taken its own, so this is more than one defect.", "r²SCAN": {"site_without_the_guest": {"neighbours": "8 Ru at a mean 2.61 Å and 6 Al at a mean 3.04 Å", "Voronoi_volume_A3": 13.8}, "guest_off_that_site_A": 2.64, "guest_to_neighbours_A": {"Al": [2.56, 2.63, 2.63, 2.69, 2.69, 2.69, 2.69], "Ru": [2.62, 2.9, 2.9, 2.9, 2.9, 3.03, 3.03]}, "guest_Voronoi_volume_A3": 13.9, "largest_move_of_the_host_A": 2.59, "guest_Bader_charge_e": -0.83, "segregation_energy_eV": -0.99}}, {"form": "in place of Al, 1.4 Å from the plane", "such_places_per_nm2": 9.18, "r²SCAN": {"site_without_the_guest": {"neighbours": "7 Ru at a mean 2.59 Å and 6 Al at a mean 2.92 Å", "Voronoi_volume_A3": 13.7}, "guest_to_neighbours_A": {"Al": [2.52, 2.87, 2.87, 2.99, 3.03, 3.03], "Ru": [2.53, 2.54, 2.55, 2.55, 2.56, 2.65, 2.65]}, "guest_Voronoi_volume_A3": 13.2, "largest_move_of_the_host_A": 0.11, "guest_Bader_charge_e": -0.16, "segregation_energy_eV": -0.23}}, {"form": "in place of Al, on the plane (the roomiest site)", "such_places_per_nm2": 4.59, "r²SCAN": {"site_without_the_guest": {"neighbours": "8 Ru at a mean 2.61 Å and 6 Al at a mean 3.04 Å", "Voronoi_volume_A3": 13.8}, "guest_to_neighbours_A": {"Ru": [2.49, 2.54, 2.55, 2.55, 2.57, 2.57, 2.57, 2.58], "Al": [2.99, 2.99, 2.99, 2.99, 3.15, 3.15]}, "guest_Voronoi_volume_A3": 13.2, "largest_move_of_the_host_A": 0.09, "guest_Bader_charge_e": 0.01, "segregation_energy_eV": -0.23}}, {"form": "in place of Al, 2.5 Å from the plane (the tightest site)", "such_places_per_nm2": 9.18, "r²SCAN": {"site_without_the_guest": {"neighbours": "8 Ru at a mean 2.59 Å and 6 Al at a mean 3.00 Å", "Voronoi_volume_A3": 13.4}, "guest_to_neighbours_A": {"Ru": [2.53, 2.55, 2.55, 2.55, 2.55, 2.56, 2.57, 2.58], "Al": [2.95, 2.95, 2.97, 3.01, 3.01, 3.1]}, "guest_Voronoi_volume_A3": 13.0, "largest_move_of_the_host_A": 0.05, "guest_Bader_charge_e": 0.05, "segregation_energy_eV": -0.13}}], "lowest_form": {"segregation_energy_eV": {"r²SCAN": -0.23, "PBEsol": -0.26, "RPBE": -0.25}, "agreement": "The methods agree on the sign. In r²SCAN, PBEsol and RPBE the boundary binds the guest. They span 0.03 eV, or 12% of the largest."}, "structure": {"about": "The lowest form at the boundary, relaxed in r²SCAN, in Å, from the guest outwards. The boundary is normal to z.", "cell": [[8.437, 5.167, 0.0], [-8.437, 5.167, 0.0], [0.0, 0.0, 27.069]], "atoms": "Ni 0.00 0.00 0.00; Al 0.00 -0.09 2.52; Ru 0.00 2.53 -0.03; Ru 0.00 -2.54 0.01; Ru -2.09 0.82 -1.20; Ru 2.09 0.83 -1.20; Ru 0.00 -0.89 -2.40; Ru 2.12 -1.01 1.22; Ru -2.12 -1.01 1.22; Al 2.07 1.54 1.24; Al -2.08 1.54 1.24; Al 0.00 1.66 -2.49; Al 2.13 -1.76 -1.27; Al -2.12 -1.76 -1.27; Ru 0.00 2.52 2.51; Ru 0.00 -2.67 2.51; Al -2.10 3.41 -1.27; Al 2.10 3.41 -1.27; Al 4.22 -0.07 -0.12; Al -4.22 -0.06 -0.12; Al -2.10 -0.05 -3.67; Al 2.11 -0.06 -3.67; Al 0.00 -3.50 -2.47; Ru -2.10 0.81 3.69; Ru 2.10 0.81 3.69; Al 2.11 -3.61 1.24; Al -2.12 -3.61 1.24; Al 2.12 -1.78 3.74; Al -2.12 -1.78 3.74; Ru 4.20 2.53 -0.02; Ru -4.20 2.53 -0.02; Ru 0.00 4.24 -2.48; Ru -2.11 2.52 -3.68; Ru 2.11 2.52 -3.68; Al -4.22 -0.08 2.60; Al 4.22 -0.08 2.60; Ru 0.00 0.77 -4.91; Ru -4.22 -0.93 -2.49; Ru 4.22 -0.93 -2.49; Ru -2.10 -2.64 -3.68; Ru 2.10 -2.64 -3.68; Ru 0.00 -0.96 4.94; Al 0.00 5.13 -0.10; Al -4.23 1.65 -2.51; Al 4.23 1.65 -2.51; Al 0.00 -1.80 -4.90; Al 0.00 1.61 4.98; Al 2.11 3.39 3.76; Al -2.11 3.39 3.76; Ru 4.20 2.52 2.49; Ru -4.21 2.52 2.49; Al 0.00 5.07 2.61; Al 0.00 3.36 -4.92; Al 0.00 -3.55 5.00; Ru -6.33 0.84 -1.20; Ru 6.33 0.84 -1.20; Al 2.10 -0.08 6.16; Al -2.10 -0.08 6.16; Ru 0.00 4.21 4.98; Ru -4.22 0.78 -4.92; Ru 4.22 0.78 -4.92; Ru -2.11 -0.92 -6.11; Ru 2.11 -0.92 -6.11; Ru 6.34 -1.02 1.24; Ru -6.34 -1.02 1.24; Ru 0.00 -4.38 -4.91; Ru 4.22 -0.96 4.98; Ru -4.22 -0.96 4.98; Al -2.11 1.66 -6.11; Al 2.11 1.66 -6.11; Al -4.22 1.62 4.98; Al 4.21 -1.81 -4.92; Al -4.21 -1.81 -4.92; Al 4.22 1.62 4.98; Ru -2.11 2.50 6.17; Ru 2.11 2.50 6.17; Ru -2.11 -2.67 6.17; Ru 2.11 -2.66 6.17; Al -6.33 -0.05 -3.67; Al 6.33 -0.05 -3.67; Al 2.11 -3.50 -6.11; Al -2.11 -3.50 -6.11; Al 0.00 -0.09 -7.36; Ru -6.33 0.82 3.69; Ru 6.33 0.82 3.69; Ru 0.00 0.76 7.41; Al 0.00 -1.82 7.40; Ru 0.00 2.50 -7.35; Ru 0.00 -2.66 -7.35; Al 0.00 3.34 7.41; Al 4.22 -0.09 -7.36; Al -4.22 -0.09 -7.36; Ru 4.22 0.76 7.41; Ru -4.22 0.76 7.41; Ru 0.00 -4.41 7.41; Al -4.22 -1.83 7.41; Al 4.22 -1.83 7.41; Al 6.33 -0.08 6.16; Al -6.33 -0.07 6.16; Ru -4.22 2.50 -7.35; Ru 4.22 2.50 -7.35; Ru 2.11 0.79 -8.55; Ru -2.11 0.79 -8.55; Ru 6.33 -0.92 -6.11; Ru -6.33 -0.92 -6.11; Ru 2.11 -0.94 8.61; Ru -2.11 -0.94 8.61; Al 0.00 5.08 -7.36; Al 2.11 -1.78 -8.54; Al -2.11 -1.78 -8.54; Al 2.11 1.65 8.61; Al -2.11 1.65 8.61; Al 2.11 3.38 -8.54; Al -2.11 3.38 -8.54; Al 2.11 -3.52 8.60; Al -2.11 -3.52 8.60; Al 0.00 -0.10 9.86; Ru 0.00 -0.98 -9.83; Al 0.00 1.61 -9.77; Ru 0.00 2.49 9.85; Ru 0.00 -2.68 9.84; Al 0.00 -3.56 -9.77; Ru -6.33 0.79 -8.55; Ru 6.33 0.79 -8.55; Ru 0.00 4.19 -9.83; Al -4.22 -0.10 9.85; Al 4.22 -0.10 9.85; Ru -6.33 -0.93 8.61; Ru 6.33 -0.93 8.61; Ru 4.22 -0.98 -9.83; Ru -4.22 -0.98 -9.83; Al 4.22 1.61 -9.77; Al -4.22 1.61 -9.77; Ru 4.22 2.49 9.85; Ru -4.22 2.49 9.85; Al 0.00 5.06 9.86; Al -2.11 -0.09 -10.92; Al 2.11 -0.09 -10.92; Ru 2.11 0.78 11.04; Ru -2.11 0.78 11.04; Al 2.11 -1.79 11.03; Al -2.11 -1.79 11.03; Ru -2.11 2.47 -11.03; Ru 2.11 2.47 -11.03; Ru -2.11 -2.70 -11.03; Ru 2.11 -2.70 -11.03; Al 2.11 3.37 11.03; Al -2.11 3.37 11.03; Ru 0.00 0.85 -12.29; Ru 0.00 -0.99 12.32; Al 0.00 1.60 12.26; Al 0.00 -1.71 -12.29; Al -6.33 -0.09 -10.92; Al 6.33 -0.09 -10.92; Ru 6.33 0.78 11.04; Ru -6.33 0.78 11.04; Al 0.00 3.46 -12.29; Al 0.00 -3.57 12.26; Ru 0.00 4.18 12.33; Ru -4.22 0.85 -12.29; Ru 4.22 0.85 -12.29; Ru 0.00 -4.31 -12.29; Ru 4.22 -0.99 12.32; Ru -4.22 -0.99 12.32; Al -4.22 1.60 12.26; Al 4.22 1.60 12.26; Al -4.22 -1.71 -12.29; Al 4.22 -1.71 -12.29; Al -2.11 -0.09 13.42; Al 2.11 -0.09 13.42; Ru -2.11 2.47 13.53; Ru 2.11 2.47 13.53; Ru -2.11 -2.70 13.53; Ru 2.11 -2.70 13.53; Al -6.33 -0.09 13.42; Al 6.33 -0.09 13.42"}, "notes_on_the_results": {"doubts": ["A form at the boundary that relaxed about 0.8 eV lower isn't counted, since in it the guest or a host's atom moved to the other element's site.", "In r²SCAN, at the boundary, the cell without the guest is magnetic, which may be an artefact."]}, "run_times": ["relaxations with the learned potential PET-MAD, which propose the guest's sites, 2 runs (128 to 176 atoms): 46 to 151 s each on 16 vCPUs (AMD EPYC).", "r²SCAN relaxation, 5 runs (128 to 176 atoms): 106 to 515 s each on 8 vCPUs (AMD EPYC).", "r²SCAN single point, with a search for lower electronic states, in the DFT code, 6 runs (128 to 176 atoms): 36 to 139 s each on one H200.", "PBEsol stresses of the perfect crystal, for its lattice, in the DFT code (2 atoms): 5 s on 16 vCPUs (AMD EPYC).", "PBEsol single point, with a search for lower electronic states, in the DFT code, 3 runs (128 to 176 atoms): 23 to 26 s each on one H200.", "PBEsol single point, with a search for lower electronic states, in the DFT code (128 atoms): 79 s on 16 vCPUs (Intel Xeon).", "RPBE stresses of the perfect crystal, for its lattice, in the DFT code (2 atoms): 5 s on 16 vCPUs (AMD EPYC).", "RPBE single point, with a search for lower electronic states, in the DFT code (128 atoms): 20 s on one H100.", "RPBE single point, with a search for lower electronic states, in the DFT code (128 atoms): 94 s on 16 vCPUs (AMD EPYC).", "r²SCAN relaxation, 4 runs (176 atoms): 23 to 28 s each on one H200.", "r²SCAN single point, with a search for lower electronic states, in the DFT code (176 atoms): 114 s on one H100.", "RPBE single point, with a search for lower electronic states, in the DFT code, 2 runs (176 atoms): 23 to 36 s each on one H200."]}